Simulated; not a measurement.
{"formula": "Sr2MgSn2", "space_group": "C2/m", "property": "Bader charges", "method": {"name": "r²SCAN, with Bader's analysis of the density", "program": "our DFT code", "known_error": "In our tests on over 100 crystals, our DFT code's and VASP's mean charges of an element differed by 0.01 e in the median, and by about 0.3 e at most, in perchlorates, where our DFT code's match a calculation with all the electrons."}, "notes": ["Sites are numbered by element in the order of the structure's list, and are given only where an element's atoms differ by 0.05 e or more.", "A Bader charge is not an oxidation state: in a salt it's usually smaller, and in an alloy it also counts how the atoms share the space.", "Our own script averages the atoms' charges, and gives any maximum of the density on a bond between two like atoms of a non-metal or metalloid to those atoms.", "Electrons between the atoms, as in an electride, count as an atom's unless the density has a maximum there.", "The values leave out spin–orbit coupling."], "structure": {"cell": {"a": 12.314, "b": 5.018, "c": 11.842, "beta": 119.32}, "sites": [["Sr", "4i", 0.0026, 0, 0.1752], ["Sr", "4i", 0.1798, 0, 0.5997], ["Mg", "4i", 0.282, 0, 0.1331], ["Sn", "4i", 0.3619, 0, 0.9314], ["Sn", "4i", 0.4815, 0, 0.6175]], "relaxed_in": "r²SCAN", "starting_structure": "a calculated one from the Alexandria database"}, "values": {"mean_charges_e": {"Sr": 1.33, "Mg": 1.37, "Sn": -2.02}, "charges_of_unlike_sites_e": {"Sn1": -2.09, "Sn2": -1.95}, "mean_basin_volumes_Å3": {"Sr": 22.6, "Mg": 9.6, "Sn": 52.3}}, "ground_state": {"method": "r²SCAN", "program": "our DFT code", "energy_above_hull_meV_per_atom": 37, "magnetic_order": "none"}, "run_times": {"this_property": ["Our DFT code, r²SCAN single point with Bader charges (10 atoms, 300 k-points): 15 s on 16 vCPUs (AMD EPYC)."]}}